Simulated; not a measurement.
{"formula": "Si3N4", "space_group": "P6_3/m", "property": "point defect", "of": {"defect": "B on N's site", "site": ["N", "2c", "1/3", "2/3", 0.25]}, "method": {"name": "HSE06 supercell at one k-point, with the atoms relaxed from where r²SCAN left them after a search in PBEsol, and corrected for its size, with r²SCAN's changes of energy in a larger supercell of 168 atoms", "program": "VASP 6.6.1, with our DFT code for the band gap and the permittivities, and pydefect 0.10.1 for the correction", "known_error": "This sort of defect wasn't checked systematically, but donors' levels deeper than 0.1 eV were 0.3 eV from measured ones on average, and anion vacancies' 0.5 eV; those tests had no larger supercell and no relaxation in the hybrid. This method failed a later check on impurities of many sorts, though it would have passed without the cases in Ge. It missed 11 of 52 measured levels, and we allowed at most a fifth. With each missed one put at a band edge, it was off by 17% of the gap on average, and a guess of mid-gap by 24%. That leaves out 54 more, which it hadn't settled or hadn't been run for. Of the 33 in hosts other than Ge it missed 2, and was off by 9%, against that guess's 24%."}, "notes": ["Each charge's spin was chosen at a k-point that splits degenerate levels, and in PBEsol unless another came close there, so a higher one may be the true one. Only the nearest neighbours are listed, so longer bonds may be left out. An element's sites are numbered in the order in which the structure lists them.", "The remaining notes are on the crystal's structure and ground state.", "The gap in r²SCAN is typically 20 to 30% too narrow, by our tests."], "caution": "Some of these results are doubtful; see the notes after them.", "values": {"host_band_gap_eV": 5.77, "stable_charges": [2, 1, 0, -1, -2], "transition_levels": [{"charges": "+2/+1", "above_valence_band_eV": 0.23, "below_conduction_band_eV": 5.54}, {"charges": "+1/0", "above_valence_band_eV": 0.82, "below_conduction_band_eV": 4.95}, {"charges": "0/-1", "above_valence_band_eV": 3.73, "below_conduction_band_eV": 2.04}, {"charges": "-1/-2", "above_valence_band_eV": 4.83, "below_conduction_band_eV": 0.94}], "capture_of_a_carrier": {"charge_before": -1, "captures": "hole", "zero_phonon_line_eV": 3.73, "relaxation_energy_eV": 1.09, "mean_phonon_energy_meV": 71, "huang_rhys_factor": 15.4, "classical_barrier_to_nonradiative_capture_eV": 1.6, "emission_peak_if_radiative_eV": 2.64, "emission_width_at_300_K_eV": 0.7}}, "structure": {"cell": {"a": 7.606, "c": 2.906}, "sites": [["Si", "6h", 0.1755, 0.4061, 0.25], ["N", "2c", "1/3", "2/3", 0.25], ["N", "6h", 0.3303, 0.2991, 0.25]], "relaxed_in": "r²SCAN", "starting_structure": "a measured one from the Crystallography Open Database"}, "ground_state": {"method": "r²SCAN", "program": "our DFT code", "energy_above_hull_meV_per_atom": 0, "magnetic_order": "none"}, "notes_on_the_results": {"notes": ["Charges from +2 to −2 were calculated, in a supercell of 84 atoms whose images lie 9.6 Å apart. There, at one mean-value k-point, away from Γ, VASP relaxed 65 defect structures with PBEsol, and then, with r²SCAN, the best at each charge that the defect held. A relaxation stops, often at its first step in the second functional, once it is predicted to gain under 4 meV more in the first or 8 meV in the second, and that gain is counted. One that runs out of steps may have up to 50 meV left. The size correction (after Kumagai and Oba) uses a static permittivity of 7.7. Each of two sites of N had its own search through the charges. The numbers here are for the site N1, on which the defect costs least in r²SCAN, to within 0.05 eV, at a charge of 0.", "VASP then relaxed the perfect cell and five of the defect's structures in HSE06, on the same lattice. The perfect cell's atoms hardly moved. The valence-band top is the perfect cell's highest level, moved by r²SCAN's step from its k-point to the true top, and the gap of 5.8 eV is HSE06's by our DFT code.", "With r²SCAN, VASP also relaxed the states that are stable or nearly so in a larger supercell, of 168 atoms whose images lie 13.2 Å apart, and corrected them likewise. That changed their energies by +0.09 eV at +2, +0.09 eV at +1, +0.11 eV at 0, +0.04 eV at −1 and +0.06 eV at −2. HSE06 wasn't run in that cell, and its energies at those charges are given the same changes.", "As the Fermi level rises through the gap, the defect's charge goes from +2 to +1, then 0, then −1, then −2. (+2/+1) lies 0.23 eV above the valence-band top and 5.54 eV below the conduction-band bottom. (+1/0) lies 0.82 eV above the valence-band top and 4.95 eV below the conduction-band bottom. (0/−1) lies 3.73 eV above the valence-band top and 2.04 eV below the conduction-band bottom. (−1/−2) lies 4.83 eV above the valence-band top and 0.94 eV below the conduction-band bottom.", "Counting from the valence-band top, the study from r²SCAN's energies, in the same gap, has (+2/+1) at 0.38 eV; (+1/0) at 0.99 eV; (0/−1) at 3.58 eV; (−1/−2) at 4.93 eV.", "At a charge of −2, it has 3 Si at 1.79 Å, where N had 3 Si at 1.73 Å. At a charge of −1, with one unpaired electron and 62% of the atoms' spin on one B, it has 3 Si at 1.85 Å, where N had 3 Si at 1.73 Å. At a charge of 0, it has 1 N at 1.75 Å and 3 Si at 1.94 Å, where N had 3 Si at 1.73 Å, and lies 0.7 Å off the site. At a charge of +1, with one unpaired electron and 38% of the atoms' spin on one B, it has 1 N at 1.67 Å and 2 Si at 1.96 to 2.01 Å, where N had 3 Si at 1.73 Å (of which 1 Si is now 2.08 Å away), and lies 0.8 Å off the site. At a charge of +2, with two unpaired electrons and 40% of the atoms' spin on one B, it has 1 N at 1.58 Å, where N had 3 Si at 1.73 Å (of which 3 Si are now 2.12 Å away), and lies 0.9 Å off the site.", "The defect's own relaxation in HSE06 gained 0.01 eV at +2, 0.00 eV at +1, 0.00 eV at 0, 0.01 eV at −1 and 0.01 eV at −2.", "At a charge of −1 the defect can capture a hole from the valence-band top, which frees 3.73 eV. The atoms then move, by 3.1 amu^½ Å in mass-weighted distance, and give 1.09 eV to phonons, so the emission peaks at 2.64 eV. Of that relaxation, 0.24 eV is the correction for the cell's size, mostly for the ions' polarisation beyond it. The motion and its forces are only those within the cell. By the forces that set off that motion, the phonons' mean energy is 71 meV, and so the Huang–Rhys factor is 15. That makes the band 0.65 eV wide at half its height in the cold, and 0.70 eV at 300 K. The two states' parabolas cross 1.6 eV up, which is the classical barrier to capture without light. Any error in HSE06's gap passes into these energies. Stiff modes rule the phonons' mean energy, so the Huang–Rhys factor is a lower bound. In our one test, HSE06 put the emission of C in GaN 0.6 eV too low.", "That near the valence-band top, and at so high a charge, (+2/+1) may not lie in the gap at all, given the error of the correction for the cell's size.", "The levels on the other site are only for information, and are from r²SCAN's energies in the first supercell, counted from HSE06's valence-band top. On N2 it costs 0.53 eV more in mid-gap, and has (+4/+3) at 0.37 eV; (+3/0) at 0.43 eV; (0/−1) at 2.65 eV; (−1/−2) at 3.86 eV.", "HSE06 often makes so wide a gap too narrow, by a few tenths of an eV or, in the widest, by over 2 eV, so levels may lie further from one edge or both than is given, and one just inside the true gap may be missed.", "The functionals r²SCAN, HSE06 and DD-RSH-CAM agree that this defect can turn positive (a donor level) or negative (an acceptor level), and that it is stable at a charge of +2, +1, 0, −1 and −2. A level counts here however deep it is, and needn't dope the crystal. Of the levels that can be compared, (+2/+1) differs most: r²SCAN, HSE06 and DD-RSH-CAM put it 7%, 4% and 14% of the way up their gaps, and differ by 10% of the gap. These results aren't independent: each hybrid starts from r²SCAN's structures and spins and tries no other charge, and r²SCAN takes HSE06's band edges."]}, "run_times": {"this_property": ["Our DFT code, r²SCAN single point (14 atoms, 72 k-points): 5 s on 4 vCPUs (AMD EPYC).", "Our DFT code, HSE06 single point with band energies (14 atoms, 63 k-points, bands at 6 k-points): 34 s on 16 vCPUs (AMD EPYC).", "Our DFT code, r²SCAN single point with band energies (14 atoms, 160 k-points, bands at 4 k-points): 6 s on 4 vCPUs (AMD EPYC).", "Our DFT code, r²SCAN DFPT Γ-point phonons, permittivity and Born charges with their ground state (14 atoms, 72 k-points, further k-points of its own for the field's response): 18 s on 16 vCPUs (AMD EPYC).", "pydefect, finite-size charge corrections, 70 runs: 2 to 4 s each on 4 vCPUs, summing to 2.6 min.", "Its runs, timed or not, include those on the perfect crystal, and the semilocal search for the defect's structures."]}}